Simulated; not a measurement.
{"formula": "MgV2Te2O10", "space_group": "P-1", "property": "electric field gradients and quadrupole couplings", "method": {"name": "r²SCAN", "program": "dft", "known_error": "In our tests on 74 crystals, 83 quadrupole couplings of various elements lay typically 10% from the measured ones, and within 25% four times in five, though small ones can be far off."}, "notes": ["The gradients are for atoms at rest. Vzz is the tensor's principal value of largest size. A coupling is the size of eQVzz/h, for the isotope's tabulated quadrupole moment Q (Stone, IAEA, INDC(NDS)-0833, 2021). A site's number counts its element's sites in the structure's order.", "Spin–orbit coupling is left out, which can move the gradients at and beside Te. In our tests it moved some heavy elements' by next to nothing, and Bi's in Bi₂Se₃ by over half.", "The remaining notes are on the crystal's structure and ground state.", "In our tests on thirteen oxides of pentavalent V, the gap in r²SCAN was from 13% narrower than the measured one to 30% wider, and more often wider."], "caution": "Some of these results are doubtful; see the notes after them.", "values": {"sites": {"Mg": {"Vzz_1e21_V_per_m2": -0.83, "asymmetry": 0.89, "isotope": "25Mg", "quadrupole_coupling_size_MHz": 4.01, "highest_NQR_line_MHz": 1.08}, "V": {"Vzz_1e21_V_per_m2": -4.97, "asymmetry": 0.57, "Vzz_axis": "towards a neighbouring O", "isotope": "51V", "quadrupole_coupling_size_MHz": 6.25, "highest_NQR_line_MHz": 1.29}, "Te": {"Vzz_1e21_V_per_m2": -47.8, "asymmetry": 0.31}, "O1": {"Vzz_1e21_V_per_m2": 2.33, "asymmetry": 0.76, "isotope": "17O", "quadrupole_coupling_size_MHz": 1.44, "highest_NQR_line_MHz": 0.397}, "O2": {"Vzz_1e21_V_per_m2": 11.2, "asymmetry": 0.28, "isotope": "17O", "quadrupole_coupling_size_MHz": 6.93, "highest_NQR_line_MHz": 2.05}, "O3": {"Vzz_1e21_V_per_m2": 10.3, "asymmetry": 0.56, "isotope": "17O", "quadrupole_coupling_size_MHz": 6.38, "highest_NQR_line_MHz": 1.82}, "O4": {"Vzz_1e21_V_per_m2": -1.99, "asymmetry": 0.72, "isotope": "17O", "quadrupole_coupling_size_MHz": 1.23, "highest_NQR_line_MHz": 0.34}, "O5": {"Vzz_1e21_V_per_m2": 8.9, "asymmetry": 0.88, "isotope": "17O", "quadrupole_coupling_size_MHz": 5.51, "highest_NQR_line_MHz": 1.49}}}, "structure": {"cell": {"a": 4.825, "b": 6.377, "c": 6.604, "alpha": 84.57, "beta": 69.7, "gamma": 72.53}, "sites": [["Mg", "1a", 0, 0, 0], ["V", "2i", 0.3579, 0.8892, 0.3682], ["Te", "2i", 0.2834, 0.4092, 0.2224], ["O", "2i", 0.0477, 0.0277, 0.2938], ["O", "2i", 0.2864, 0.6171, 0.4089], ["O", "2i", 0.2986, 0.6696, 0.9606], ["O", "2i", 0.3481, 0.1531, 0.8585], ["O", "2i", 0.4048, 0.1762, 0.4249]], "relaxed_in": "r²SCAN", "starting_structure": "a calculated one from the Open Quantum Materials Database"}, "ground_state": {"method": "r²SCAN", "program": "dft", "energy_above_hull_meV_per_atom": 0, "magnetic_order": "none"}, "notes_on_the_results": {"notes": ["By Löwdin's projections, V's d orbitals hold 3.19 electrons, and dxy + dx²−y² − (dxz + dyz)/2 − dz² is −0.11, with z along the axis of Vzz. These counts move charge from anions to cations, so they compare only between sites with like neighbours, and to about 0.03 electron. A positive imbalance makes Vzz more positive, but uneven p orbitals, which aren't counted, often outweigh it.", "Where the asymmetry is near 1, Vzz's sign and axis say little."]}, "run_times": {"this_property": ["r²SCAN single point with electric field gradients (15 atoms, 240 k-points): 15 s on 16 vCPUs (Intel Xeon).", "r²SCAN single point (15 atoms, 240 k-points): 26 s on 16 vCPUs (Intel Xeon).", "Together these used 11 vCPU-minutes."]}}